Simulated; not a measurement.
{"formula": "Cu2TeCl6", "space_group": "R-3", "property": "effective masses", "method": {"name": "r²SCAN+rVV10 without spin–orbit coupling or phonons, as the bare bands' conductivity masses, averaged over each edge's carriers at 300 K", "program": "The DFT code and BoltzTraP2 26.3.1", "known_error": "We have no test on bands as narrow as its holes', whose masses depend strongly on the functional, and whose real carriers often hop as small polarons, while in our tests the electrons' masses of 12 semiconductors were 8% off HSE06's."}, "notes": ["A carrier's mass is the harmonic mean over directions.", "The distance to the next band is the least at one k-point, among the states within 0.1 eV of the edge.", "Spin–orbit coupling on its heavy atoms can change the masses markedly.", "Coordinates of k are in the reciprocal axes of the conventional cell.", "The remaining notes are on the crystal's structure and ground state.", "r²SCAN binds monovalent Cu in halides too weakly against divalent Cu and the metal, by 0.3 to 0.5 eV for each Cu atom in our tests against measurement. So it makes the real CuCl, CuBr and CuI unstable, and halides with less Cu too stable.", "r²SCAN+rVV10 puts Cu's and Ag's filled d levels too high, so such a compound's gap is typically 1 to 2 eV too narrow, and can close.", "With spin–orbit coupling a gap in r²SCAN+rVV10 is usually too narrow, so it needn't be nearer the real one than the gap without."], "caution": "Some of these results are doubtful; see the notes after them.", "structure": {"cell": {"a": 6.414, "c": 17.802}, "sites": [["Cu", "6c", 0, 0, 0.2536], ["Te", "3a", 0, 0, 0], ["Cl", "18f", -0.0128, 0.324, 0.9165]], "relaxed_in": "r²SCAN+rVV10", "starting_structure": "a calculated one, made by putting other elements into a structure from the Materials Project or the Crystallography Open Database and relaxing it with the learned potential PET-OMat"}, "values": {"electron_mass_mₑ": 1.1, "electron_masses_by_direction_mₑ": {"in the ab plane": 0.78, "along c": 17}, "electron_density_of_states_mass_mₑ": 2.4, "effective_density_of_conduction_states_at_300_K_per_cm3": 9.1e+19, "conduction_bottom_at": "near k = (0, 0, 0.6)", "distance_to_the_next_conduction_band_eV": 0.21, "hole_mass_mₑ": 8.2, "hole_masses_by_direction_mₑ": {"in the ab plane": 7.2, "along c": 11}, "hole_density_of_states_mass_mₑ": 14, "effective_density_of_valence_states_at_300_K_per_cm3": 1.3e+21, "valence_top_at": "zone-boundary point k = (0, 0.5, 1)", "distance_to_the_next_valence_band_eV": 0.0}, "ground_state": {"method": "r²SCAN+rVV10", "program": "dft", "energy_above_hull_meV_per_atom": 63, "magnetic_order": "none"}, "notes_on_the_results": {"notes": ["With spin–orbit coupling the conduction bottom is at Γ, so the electrons' masses may differ from these."]}, "run_times": {"this_property": ["r²SCAN+rVV10 single point with band energies, 2 runs (9 atoms, 4×4×4 k-mesh): 8 s (bands at 1 k-point) and 19 s (bands at 56 k-points) on 4 vCPUs (Intel Xeon).", "r²SCAN+rVV10 single point with band energies, 4 runs (9 atoms, 4×4×4 k-mesh): from 6 s (bands at 320 k-points) to 11 s (bands at 304 k-points) on 16 vCPUs, summing to 35 s.", "BoltzTraP2, band interpolation and Boltzmann transport (9 atoms, 7 bands, 586 irreducible k-points): 7 s on 4 vCPUs (AMD EPYC).", "Together these used 12 vCPU-minutes."]}}